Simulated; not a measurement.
{"formula": "Ag2ZnPdF6", "space_group": "P2_1/c", "property": "effective masses", "method": {"name": "r²SCAN without spin–orbit coupling or phonons, as the bare bands' conductivity masses, averaged over each edge's carriers at 300 K", "program": "The DFT code and BoltzTraP2 26.3.1"}, "notes": ["A carrier's mass is the harmonic mean over directions.", "The distance to the next band is the least at one k-point, among the states within 0.1 eV of the edge.", "Values are capped at 50 mₑ. A heavier mass is only rough, and the interpolation's noise can make it far too light.", "Coordinates of k are in the reciprocal axes of the conventional cell.", "The remaining notes are on the crystal's structure and ground state.", "r²SCAN puts Cu's and Ag's filled d levels too high, so such a compound's gap is typically 1 to 2 eV too narrow, and can close."], "caution": "Some of these results are doubtful; see the notes after them.", "structure": {"cell": {"a": 4.825, "b": 5.543, "c": 10.47, "beta": 106.77}, "sites": [["Ag", "4e", 0.231, 0.0365, 0.7203], ["Zn", "2a", 0, 0, 0], ["Pd", "2d", 0.5, 0, 0.5], ["F", "4e", 0.1675, 0.2128, 0.419], ["F", "4e", 0.2408, 0.7322, 0.4194], ["F", "4e", 0.2797, 0.0247, 0.1732]], "relaxed_in": "r²SCAN", "starting_structure": "a calculated one from the Alexandria database"}, "values": {"electron_mass_mₑ": 5.2, "electron_masses_by_direction_mₑ": {"along b": 1.9, "at 4° from a": 18, "at 4° from the normal to the ab plane": "over 50"}, "electron_density_of_states_mass_mₑ": 13, "effective_density_of_conduction_states_at_300_K_per_cm3": 1.1e+21, "conduction_bottom_at": "zone-boundary point k = (0, 0.5, 0.5)", "distance_to_the_next_conduction_band_eV": 0.0, "hole_mass_mₑ": 7.4, "hole_masses_by_direction_mₑ": {"at 3° from c": 3.3, "at 3° from the normal to the bc plane": 17, "along b": 26}, "hole_density_of_states_mass_mₑ": 12, "effective_density_of_valence_states_at_300_K_per_cm3": 1.1e+21, "valence_top_at": "Γ", "distance_to_the_next_valence_band_eV": 0.0}, "ground_state": {"method": "r²SCAN", "program": "dft", "energy_above_hull_meV_per_atom": 16, "magnetic_order": "none"}, "notes_on_the_results": {"notes": ["Electrons, whose edge lies at the zone-boundary point k = (0, 0.5, 0.5): 1.95 mₑ along b, 17.8 at 4° from a and 220 at 4° from the normal to the ab plane, with a harmonic mean of 5.22. Their density-of-states mass, with all bands and valleys, is 12.7 mₑ. Two bands meet at the edge, to within 5 meV.", "HSE06 puts the conduction bottom near k = (0.17, 0.5, 0.17), so the electrons' masses may differ from these.", "The gap of these bands, 1.54 eV, is well under HSE06's with spin–orbit coupling, 3.24, so their edges may be other states than the real ones, or have other shapes."], "on_the_method": {"known_error": "We have no test on bands as narrow as its electrons' and holes', whose masses depend strongly on the functional, and whose real carriers often hop as small polarons."}}, "run_times": {"this_property": ["r²SCAN single point with band energies, 5 runs (20 atoms, 36 k-points): from 9 s (bands at 66 k-points) to 35 s (bands at 320 k-points) on 16 vCPUs (AMD EPYC), summing to 1.8 min.", "r²SCAN single point with band energies (20 atoms, 36 k-points, bands at 1 k-point): 10 s on 4 vCPUs (AMD EPYC).", "BoltzTraP2, band interpolation and Boltzmann transport (20 atoms, 8 bands, 583 irreducible k-points): 8 s on 4 vCPUs (AMD EPYC).", "Together these used 30 vCPU-minutes."]}}